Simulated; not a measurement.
{"series": "Capture at the (+2/+1) level of defects on a site of O in α-Al₂O₃", "what_changes": "the atom that is put in", "about": "These values are gathered from the members' own records, and the series may have further members that aren't given here. A pair of members is compared in the methods that have both. The methods disagree on it if two put it in opposite orders, each by more than any stated margin, and it's otherwise too close to tell if one is within that margin. Signs are counted likewise. A percentage is null where the mean size is within the margin. Agreement between methods doesn't show that they're right.", "quantities": [{"quantity": "the level above the valence band, in eV", "methods_and_checks": ["DFT, in supercells of 120 to 224 sites, with the screened hybrid HSE06, r²SCAN with 1/ε∞ of exact exchange (DD-r²SCAN), the middle-range hybrid HISS and plain r²SCAN. Each has its own band edges and its own curves, along the line between the two charges' minima. A small v is a vacancy. HSE06's levels passed their lab check, missing 55 measured ones, mostly in Si, Ge and GaN, by 0.13 eV on average (10% of the gap), while HISS's and r²SCAN's failed it. HSE06's differences within a host missed by 0.14 eV, nearly their own mean size, its only three in oxides were about 0.4 eV too shallow, and no gate oxide or silicon nitride was checked."], "members": [{"member": "v_O", "HSE06": 3.48, "DD-r²SCAN": 4.54, "HISS": 4.19, "r²SCAN": 2.62}, {"member": "C_O", "note": "+1 is never the stable charge. Its own record has further notes. In C_O(+2), C has left its site.", "HSE06": 2.86, "DD-r²SCAN": 3.73, "HISS": 3.43, "r²SCAN": 1.86}, {"member": "N_O", "note": "Its own record has further notes.", "HSE06": 1.12, "DD-r²SCAN": 2.23, "HISS": 1.76, "r²SCAN": 0.34}, {"member": "P_O", "note": "+2 is never the stable charge. Its own record has further notes.", "HSE06": 2.77, "DD-r²SCAN": 3.86, "HISS": 3.37, "r²SCAN": 2.05}, {"member": "S_O", "note": "+2 is never the stable charge. +1 is never the stable charge. Its own record has further notes.", "HSE06": 1.85, "DD-r²SCAN": 2.81, "HISS": 2.48, "r²SCAN": 0.82}, {"member": "As_O", "note": "+2 is never the stable charge.", "HSE06": 3.02, "DD-r²SCAN": 4.07, "HISS": 3.6}, {"member": "Se_O", "note": "+2 is never the stable charge. +1 is never the stable charge. Its own record has further notes.", "HSE06": 2.36, "DD-r²SCAN": 3.33, "HISS": 2.99, "r²SCAN": 1.38}, {"member": "Te_O", "HSE06": 3.54, "DD-r²SCAN": 4.49, "HISS": 4.18, "r²SCAN": 2.68}]}, {"quantity": "the mean of the two charges' relaxation energies, in eV", "methods_and_checks": ["DFT, in supercells of 120 to 224 sites, with the screened hybrid HSE06, r²SCAN with 1/ε∞ of exact exchange (DD-r²SCAN), the middle-range hybrid HISS and plain r²SCAN. Each has its own band edges and its own curves, along the line between the two charges' minima. A small v is a vacancy. These missed their lab check: 20 in HSE06, mostly in GaN, were too large by 0.17 eV on average (53% of their mean), as an offset and not a factor, though changes within a host were good to 28%."], "members": [{"member": "v_O", "HSE06": 1.56, "DD-r²SCAN": 1.63, "r²SCAN": 1.53}, {"member": "C_O", "note": "+1 is never the stable charge. Its own record has further notes. In C_O(+2), C has left its site.", "HSE06": 3.35, "DD-r²SCAN": 3.58, "HISS": 3.64, "r²SCAN": 3.13}, {"member": "N_O", "note": "Its own record has further notes. r²SCAN's rests on an extended curve.", "HSE06": 1.72, "DD-r²SCAN": 1.93, "HISS": 1.92}, {"member": "P_O", "note": "+2 is never the stable charge. Its own record has further notes.", "HSE06": 1.48, "DD-r²SCAN": 1.57, "HISS": 1.58, "r²SCAN": 1.42}, {"member": "S_O", "note": "+2 is never the stable charge. +1 is never the stable charge. Its own record has further notes.", "HSE06": 2.88, "DD-r²SCAN": 3.2, "HISS": 3.27, "r²SCAN": 2.49}, {"member": "As_O", "note": "+2 is never the stable charge.", "DD-r²SCAN": 1.5, "HISS": 1.5, "r²SCAN": 1.35}, {"member": "Se_O", "note": "+2 is never the stable charge. +1 is never the stable charge. Its own record has further notes.", "HSE06": 2.45, "DD-r²SCAN": 2.71, "HISS": 2.75, "r²SCAN": 2.18}, {"member": "Te_O", "HSE06": 1.75, "DD-r²SCAN": 1.91, "HISS": 1.93}]}, {"quantity": "the classical barrier to capturing an electron, in eV, where the level is in the gap and the curves give one under 2.5", "methods_and_checks": ["DFT, in supercells of 120 to 224 sites, with the screened hybrid HSE06, r²SCAN with 1/ε∞ of exact exchange (DD-r²SCAN), the middle-range hybrid HISS and plain r²SCAN. Each has its own band edges and its own curves, along the line between the two charges' minima. A small v is a vacancy. These missed their lab check: half of 16 in HSE06 were 0.12 to 2.3 eV where the measured activation energy is under 0.09, so a high one doesn't show that the real capture is slow."], "members": [{"member": "v_O", "note": "HISS's rests on an extended curve."}, {"member": "C_O", "note": "+1 is never the stable charge. Its own record has further notes. In C_O(+2), C has left its site. HSE06's is 0.0 to 0.2, by where the extension begins. r²SCAN's rests on an extended curve."}, {"member": "N_O", "note": "Its own record has further notes. HSE06's is over 2.5."}, {"member": "P_O", "note": "+2 is never the stable charge. Its own record has further notes."}, {"member": "S_O", "note": "+2 is never the stable charge. +1 is never the stable charge. Its own record has further notes."}, {"member": "As_O", "note": "+2 is never the stable charge."}, {"member": "Se_O", "note": "+2 is never the stable charge. +1 is never the stable charge. Its own record has further notes."}, {"member": "Te_O"}]}, {"quantity": "the classical barrier to capturing a hole, in eV, where the level is in the gap and the curves give one under 2.5", "methods_and_checks": ["DFT, in supercells of 120 to 224 sites, with the screened hybrid HSE06, r²SCAN with 1/ε∞ of exact exchange (DD-r²SCAN), the middle-range hybrid HISS and plain r²SCAN. Each has its own band edges and its own curves, along the line between the two charges' minima. A small v is a vacancy. These missed their lab check: half of 16 in HSE06 were 0.12 to 2.3 eV where the measured activation energy is under 0.09, so a high one doesn't show that the real capture is slow."], "members": [{"member": "v_O"}, {"member": "C_O", "note": "+1 is never the stable charge. Its own record has further notes. In C_O(+2), C has left its site.", "r²SCAN": 0.0}, {"member": "N_O", "note": "Its own record has further notes. DD-r²SCAN's and r²SCAN's rest on an extended curve.", "HSE06": 0.05, "DD-r²SCAN": 0.02, "HISS": 0.0}, {"member": "P_O", "note": "+2 is never the stable charge. Its own record has further notes. HSE06's, DD-r²SCAN's and HISS's rest on an extended curve."}, {"member": "S_O", "note": "+2 is never the stable charge. +1 is never the stable charge. Its own record has further notes.", "HSE06": 0.07, "DD-r²SCAN": 0.0, "HISS": 0.04}, {"member": "As_O", "note": "+2 is never the stable charge. DD-r²SCAN's rests on an extended curve."}, {"member": "Se_O", "note": "+2 is never the stable charge. +1 is never the stable charge. Its own record has further notes.", "HSE06": 0.01, "HISS": 0.09, "r²SCAN": 0.06}, {"member": "Te_O"}]}]}